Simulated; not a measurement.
{"formula": "NbPSe", "space_group": "Immm", "property": "surface energy and work function", "of": {"face": "(0 1 1)", "termination": "Se, with P at 0.11 Å beneath it as cut"}, "method": {"name": "r²SCAN on a slab", "program": "dft", "known_error": "In our r²SCAN tests, work functions were 0.2 eV too low on average and up to 0.7 (37 faces of 16 crystals), and five elements' mean surface energies within 21% of measurement; compounds' are untested."}, "notes": ["The surface stress is rough: in our test on one face of a metal, it went from 0.8 to 1.9 N/m with the mesh and the thickness.", "The slab is bare and stoichiometric. A learned potential (PET-OMat) chose its cut and starting positions, from which r²SCAN relaxed it. A reconstruction may have been missed, and no other thickness was tried."], "caution": "Some of these results are doubtful; see the notes after them.", "structure": {"cell": {"a": 3.515, "b": 4.834, "c": 12.423}, "sites": [["Nb", "4i", 0, 0, 0.3841], ["P", "4g", 0, 0.237, 0], ["Se", "4j", 0.5, 0, 0.2131]], "relaxed_in": "r²SCAN", "starting_structure": "a measured one from the Crystallography Open Database", "slab": {"atoms": 18, "thickness_A": 13.5, "surface_cell": {"a": 3.52, "b": 6.89, "gamma": 75.2}}}, "values": {"surface_energy_J_per_m2": 0.4, "work_function_eV": 5.33, "tensile_surface_stress_averaged_over_directions_N_per_m": 3.2, "outer_atoms_move_out_from_slab_middle_A": {"Se": 0.19}}, "ground_state": {"method": "r²SCAN", "program": "dft", "energy_above_hull_meV_per_atom": 57, "magnetic_order": "none"}, "notes_on_the_results": {"notes": ["The atoms of so soft a crystal can stay where the learned potential left them, with forces under the limit, so the outer atoms' moves are unsure.", "The cut breaks 8.5 Nb–Se (2.70 Å) and 4.3 P–P (2.29 Å) bonds per nm², besides 8.5 Se–Se (3.13 Å) contacts, for the two new faces together."]}, "run_times": {"this_property": ["The learned potential PET-OMat, first guess at the structure, which DFT may not use (6 atoms): 8 s on 4 vCPUs (AMD EPYC).", "The learned potential PET-OMat, screening and relaxations of candidate slabs, 3 runs (at most 112 atoms): from 31 s (1 face) to 1.7 min (13 faces) on 16 vCPUs (AMD EPYC), summing to 2.8 min.", "r²SCAN relaxation in a fixed cell, 3 runs (cell with vacuum): from 26 s (18 atoms, 88 k-points, 5 steps) to 43 s (18 atoms, 66 k-points, 6 steps) on 16 vCPUs (Intel Xeon), summing to 1.7 min.", "r²SCAN single point, 6 runs: from 22 s (18 atoms, 192 k-points, cell with vacuum) to 63 s (18 atoms, 128 k-points, cell with vacuum) on 16 vCPUs (Intel Xeon), summing to 4.2 min.", "Together these used 2.3 vCPU-hours.", "These runs were for 3 cuts of its faces together."]}}